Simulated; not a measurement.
{"step": "N2H4* → NH2NH* + H*", "covered_by": "F*, 14 in the cell, or 13.6 a nm²", "face": "Ir(111)", "about": "Part of a network of reactions for the thermal atomic layer deposition of Ir on itself. The slab was cut from the crystal at rev-vdW-DF2's lattice (a = 3.859 Å), and is 11.1 Å thick, with its lowest 67% of atoms held. In rev-vdW-DF2's tests of this slab with Cl, CO and an adatom, a finer k-mesh than the energies' moved an energy of adsorption by up to 0.02 eV (1.0%), a wider cell (where the site was the same) by 0.05 eV (2.3%), and more held layers by 0.06 eV (2.9%), where the percentages are of those energies' mean size.", "method": "Plane-wave PAW DFT in our DFT code. rev-vdW-DF2 made the structures and vibrations, from starts that learned potentials proposed, and r²SCAN+rVV10, optB88-vdW and RPBE are single points on those structures. optB88-vdW is close kin to rev-vdW-DF2, so their agreement shows little. RPBE has no dispersion, so it binds large fragments too weakly, to the slab and to each other. A star marks what is adsorbed. Energies are electronic, with no zero-point energy unless they say so. PET-MAD ran with D3 dispersion. The slab is Ir96, with its lowest 64 atoms held, in a cell of 1.03 nm² by 27.5 Å, with a dipole correction. Its k-mesh is 2×2 shifted for structures and 3×3 shifted for energies, which are extrapolated from a Gaussian smearing of 0.2 eV. Each energy had a search for lower electronic states. rev-vdW-DF2's also tested for a magnet, and the other methods have spin only where it found one. In a bond or a structure the slab's atoms are marked (s) and the layer's (l), and z is from the slab's highest atom under the layer alone. Atoms count as bonded within 1.22 times the sum of their covalent radii plus 0.1 Å, and hollows of different stacking aren't told apart. Wavenumbers are with the slab held still, so by the reduced mass the stretch of a bond to one of its atoms is too low, by up to about half where that atom is much the lighter. The layer is held still too, so the stretch of a heavy atom's bond to one of its light atoms can be several times too low. The layer's copies are spectators, and whatever the equation names is added to them. Every structure has that same count, which stay whole on the slab but are arranged anew, and its energy is taken against the layer alone, as its own search arranged it, which needn't be the lowest way. What is added can squeeze the spectators into the rest of a small cell, which can cost more than on a wide face at this coverage. Only a metal atom that is added, bare or in a complex, may bond to spectators, and not if one of its ligands is their like. Any other bond to one counts as another species, and so as another step. Whether such a layer would form, or last at a process's temperature, isn't tested here. Each reactant and product is at its lowest found, in a cell of its own with the whole layer.", "the_layer_alone_in_rev-vdW-DF2": {"copies_by_their_bonds": {"F to 1 Ir": 14}}, "search": "The learned potential PET-MAD began 18 scans and 40 guesses with the bonds half made, tried tops in 64 further arrangements of the spectators, and refined the lowest. DFT tried 2 of its lowest paths, and a lower one may exist. Moves between sites, of the spectators too, are taken to be faster than the step.", "known_errors": ["Against 15 barriers of small molecules on Ru, Rh, Ir and NiAl, derived from measurements (three are those of functionals that match molecular beams, one of them RPBE), the mean absolute error was 0.41 eV (46% of the mean size) in rev-vdW-DF2, 0.50 (55%) in r²SCAN+rVV10, 0.35 (39%) in optB88-vdW and 0.16 (18%) in RPBE. On average rev-vdW-DF2 put the 7 from the gas 0.56 eV (77%) too low, the 5 splittings on the surface 0.29 eV (31%) too low and the 3 recombinations 0.28 eV (22%) too high. In rev-vdW-DF2, 29 differences between them of over 0.2 eV (0.87 on average) were 58% off, and 86% had the right sign. So rev-vdW-DF2 missed our pass mark (0.2 eV and 25%, with differences under 50% off and 85% right in sign). RPBE met it. Trends between faces are barely tested. No measured case had a halogen, a precursor or a large ligand, or was on Mo or a silicide.", "That check is of clean faces. Among spectators only two values were checked, water's binding among O on Ru and CO's barrier to burning among O on Rh (with 0.44 of a layer, against the measured 0.5), and the mean absolute error was 0.18 eV (20% of the mean size) in rev-vdW-DF2, 0.33 (37%) in r²SCAN+rVV10, 0.18 (21%) in optB88-vdW and 0.27 (30%) in RPBE. These are too few for a pass.", "A lower arrangement may exist. A fragment that is no step's reactant has seldom had such a start.", "Of 161 random states and tops on covered faces, a search twice as long from another seed found one lower by over 0.1 eV for 29 (18%), by 1.12 eV at most, and only a higher one for 25. It found one for 1 of the 2 that had none.", "In 14 random cases with no spin in the narrower cells, VASP's r²SCAN+rVV10 gave the saddles' heights over their two ends within 0.008 eV of this program's on average (1.0% of their mean size), and 0.04 eV at worst."], "outcome": "The top is a saddle that was converged on DFT's forces, with a negative curvature along its mode. DFT relaxations from its two sides gave the structures before and after it. Those could stop at 0.05 eV/Å, so either may be a shelf and no true minimum.", "top_above_the_reactants_eV": {"covered": {"rev-vdW-DF2": 2.35, "r²SCAN+rVV10": 2.51, "optB88-vdW": 2.4, "RPBE": 2.38, "range": "0.16 eV, 7% of their mean size (0.16 eV without RPBE)"}, "clean": {"rev-vdW-DF2": 0.69, "r²SCAN+rVV10": 0.74, "optB88-vdW": 0.71, "RPBE": 0.72}}, "top_above_the_free_molecule_eV": {"covered": {"rev-vdW-DF2": -2.18, "r²SCAN+rVV10": -2.55, "optB88-vdW": -2.12, "RPBE": -0.72, "range": "1.83 eV, 97% of their mean size (0.43 eV without RPBE)", "signs": "agree"}, "clean": {"rev-vdW-DF2": -1.04, "r²SCAN+rVV10": -1.26, "optB88-vdW": -0.93, "RPBE": -0.02}}, "top_above_the_products_eV": {"covered": {"rev-vdW-DF2": 1.12, "r²SCAN+rVV10": 1.17, "optB88-vdW": 1.18, "RPBE": 1.27, "range": "0.15 eV, 13% of their mean size (0.06 eV without RPBE)"}, "clean": {"rev-vdW-DF2": 1.02, "r²SCAN+rVV10": 1.14, "optB88-vdW": 1.01, "RPBE": 0.96}}, "reaction_energy_eV": {"covered": {"rev-vdW-DF2": 1.22, "r²SCAN+rVV10": 1.34, "optB88-vdW": 1.22, "RPBE": 1.1, "range": "0.24 eV, 20% of their mean size (0.12 eV without RPBE)", "signs": "agree"}, "clean": {"rev-vdW-DF2": -0.33, "r²SCAN+rVV10": -0.4, "optB88-vdW": -0.3, "RPBE": -0.24}}, "rise_of_the_top_from_the_clean_face_eV": {"rev-vdW-DF2": -1.15, "r²SCAN+rVV10": -1.29, "optB88-vdW": -1.19, "RPBE": -0.71, "range": "0.58 eV, 53% of their mean size (0.14 eV without RPBE)", "signs": "agree"}, "rates": {"about": "By transition-state theory, at kT/h over the highest in free energy of the top and the two sides, with no tunnelling, diffusion or count of equivalent paths. Where two fragments meet, a constant is per site, and is to be multiplied by both coverages. The adsorbate's atoms vibrate harmonically on a rigid slab, with imaginary modes and those under 50 cm⁻¹ raised to that, which understates the entropy of what is loosely bound. They leave out the layer's own vibrations and the entropy of its arrangements.", "°C": [200, 300, 400], "forward": {"rev-vdW-DF2_zero_point_change_to_the_top_eV": -0.22, "rev-vdW-DF2_prefactor_over_the_top_at_300_°C_per_s": "1.5e+13", "log10_rate_constant_per_s": {"rev-vdW-DF2": [-9.6, -5.5, -2.7], "r²SCAN+rVV10": [-11.3, -7.0, -3.9], "optB88-vdW": [-10.2, -6.0, -3.1], "RPBE": [-9.9, -5.8, -2.9], "range": [1.7, 1.5, 1.2], "range_without_RPBE": [1.7, 1.5, 1.2]}}, "backward": {"rev-vdW-DF2_zero_point_change_to_the_top_eV": -0.03, "rev-vdW-DF2_prefactor_over_the_top_at_300_°C_per_s": "4.6e+12", "log10_rate_constant_per_s": {"rev-vdW-DF2": [0.9, 3.0, 4.5], "r²SCAN+rVV10": [0.4, 2.6, 4.1], "optB88-vdW": [0.3, 2.5, 4.0], "RPBE": [-0.7, 1.7, 3.3], "range": [1.6, 1.3, 1.2], "range_without_RPBE": [0.6, 0.5, 0.5]}}, "from_the_gas": {"about": "Of an ideal gas that is trapped at every collision, and then either leaves or takes this step, on 15 sites a nm². It assumes a free way to where the path begins, which may be a ready hole in the layer, so the real chance may be orders of magnitude lower.", "collisions_per_site_and_s_at_10_Pa": [14000.0, 13000.0, 12000.0], "log10_chance_per_collision_if_the_way_in_is_free": {"rev-vdW-DF2": [0.0, 0.0, 0.0], "r²SCAN+rVV10": [0.0, 0.0, 0.0], "optB88-vdW": [0.0, 0.0, 0.0], "RPBE": [0.0, 0.0, 0.0], "range": [0.0, 0.0, 0.0], "range_without_RPBE": [0.0, 0.0, 0.0]}}}, "in_rev-vdW-DF2": {"apart": {"N2H4*": "N to 1 Ir (×2)", "H*": "H to 1 Ir", "NH2NH*": "N to 1 Ir"}, "along_the_path": {"before": {"eV_against_the_top_on_the_structures_mesh": -2.34, "parting_N1–H2_Å": 1.04, "bonded": "N to 1 Ir (×2)"}, "top": {"eV_against_the_top_on_the_structures_mesh": 0.0, "parting_N1–H2_Å": 1.62, "bonded": "N to 1 Ir (×2); H to 1 Ir"}, "after": {"eV_against_the_top_on_the_structures_mesh": -0.18, "parting_N1–H2_Å": 2.07, "bonded": "N to 1 Ir (×2); H to 1 Ir"}}, "at_the_top": {"bonds_to_the_slab_Å": {"N1–Ir(s)": [2.09], "H2–Ir(s)": [1.64], "N4–Ir(s)": [2.1]}, "own_bonds_Å": {"N1–H3": 1.03, "N1–N4": 1.44, "N4–H5": 1.04, "N4–H6": 1.04}, "bader_charge_e": 0.53, "bader_charges_e": {"N1": -0.52, "H2": 0.27, "H3": 0.47, "N4": -0.65, "H5": 0.49, "H6": 0.48}, "work_function_eV": {"the_layer_alone": 8.56, "with_it": 7.7}, "wavenumbers_cm-1": "753i 233 272 325 404 460 542 764 831 876 1156 1178 1362 1485 1749 3157 3241 3254", "to_the_nearest_spectators_Å": ["H3–F(l) 1.85", "H2–F(l) 1.91", "H5–F(l) 2.00"], "structure_Å": "N1 0.00 0.00 2.11; H2 1.34 -0.71 1.54; H3 0.25 0.94 2.46; N4 -1.43 -0.08 2.03; H5 -1.75 -0.99 2.42; H6 -1.89 0.73 2.49; Ir(s) 0.73 -0.11 0.15; Ir(s) -1.93 -0.08 -0.02; F(l) -0.66 2.46 1.90; F(l) 2.09 -2.43 1.91; F(l) -0.62 -2.55 1.89"}}, "doubts": ["The barrier to getting through the layer from the gas has no estimate here, and may be what limits this step."], "run_times": ["a search for a fragment's layers with the learned potential PET-MAD (118 atoms): 2,085 s on 16 vCPUs (AMD EPYC).", "anneals by molecular dynamics, and relaxations with a learned potential, and not DFT (110 atoms): 94 s on one shared H100.", "relaxations with a learned potential, and not DFT (110 atoms): 1 s on one shared H100.", "rev-vdW-DF2 relaxation of a slab in our DFT code, 4 runs (110 atoms): 66 to 93 s each on 16 vCPUs (AMD EPYC).", "rev-vdW-DF2 single point on a slab in our DFT code, with a search for lower electronic states, 3 runs (110 to 116 atoms): 64 to 561 s each on 16 vCPUs (AMD EPYC).", "a search for a fragment's poses with the learned potential PET-MAD (102 atoms): 273 s on 16 vCPUs (AMD EPYC).", "a search for a step's saddles with the learned potential PET-MAD, 2 runs (102 to 116 atoms): 1,765 to 3,075 s each on 16 vCPUs (AMD EPYC, Intel Xeon).", "a search for a fragment's poses among spectators with the learned potential PET-MAD (116 atoms): 526 s on 16 vCPUs (Intel Xeon).", "rev-vdW-DF2 search for a saddle and its ends in our DFT code, with the learned potential PET-MAD choosing the steps (116 atoms): 1,838 s on 16 vCPUs (Intel Xeon).", "r²SCAN+rVV10 single point on a slab in our DFT code, with a search for lower electronic states, 2 runs (110 to 116 atoms): 293 to 309 s each on 16 vCPUs (AMD EPYC).", "optB88-vdW single point on a slab in our DFT code, with a search for lower electronic states, 2 runs (110 to 116 atoms): 61 to 327 s each on 16 vCPUs (AMD EPYC, Intel Xeon).", "RPBE single point on a slab in our DFT code, with a search for lower electronic states, 2 runs (110 to 116 atoms): 54 to 101 s each on 16 vCPUs (AMD EPYC).", "rev-vdW-DF2 force constants of an adsorbate by finite differences in our DFT code (116 atoms): 1,776 s on 16 vCPUs (Intel Xeon)."]}